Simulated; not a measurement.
{"formula": "P3N5", "space_group": "C2/c", "property": "Seebeck coefficient against doping and temperature", "of": {"carriers": "electrons"}, "method": {"name": "Boltzmann equation at a constant relaxation time, on HSE06's bands with spin–orbit coupling, as our own script fitted them to its levels and r²SCAN's", "program": "The DFT code and BoltzTraP2 26.3.1", "known_error": "In our only tests with gaps over 1 eV in r²SCAN, on three oxides and TiCoSb, whose gaps reach 2.2 eV, it fell short of all 14 measured coefficients, typically by a third. Our checks add no k-points between the lines that a note describes, so a value can occasionally be off by several times what they show, above all where many bands cross near an edge, as in a supercell."}, "notes": ["Each mass is that of one parabolic band with as many electrons and the same conductivity or Seebeck coefficient.", "While one sign of carrier conducts, the coefficient depends on how the relaxation time changes with energy, and not on its length. The second set of values has scattering in proportion to the density of states, which in doped crystals missed measurements by more, nearly always falling short, and sometimes had the wrong sign.", "The highest power factor is sought among the dopings of 10¹⁷ to 10²¹ per cm³ that give the coefficient the carriers' own sign, and leave the Fermi level within 0.5 eV of the gap.", "Doping only moves the Fermi level in the static crystal's bands, which is crude at 10²¹ per cm³. Phonon drag and polarons are left out, and whether the crystal can be so doped or so heated isn't calculated.", "The remaining notes are on the crystal's structure and ground state.", "A measured crystal that otherwise matches it is reported with a distortion to a lower symmetry, which the calculated one lacks.", "The gap in r²SCAN is typically 20 to 30% too narrow, by our tests."], "caution": "Some of these results are doubtful; see the notes after them.", "values": {"net_doping_per_cm3": [1e+18, 1e+19, 1e+20, 1e+21], "seebeck_coefficient_microvolt_per_K": {"300 K": [-610, -412, -221, null], "600 K": [-686, -488, -291, null], "900 K": [-723, -525, -327, null]}, "seebeck_coefficient_with_scattering_by_density_of_states_microvolt_per_K": {"300 K": [-561, -365, -183, null], "600 K": [-661, -464, -270, null], "900 K": [-705, -507, -310, null]}, "seebeck_coefficient_by_axis_microvolt_per_K": {"best conducting": {"300 K": [-613, -416, -224, -59], "600 K": [-688, -490, -293, null], "900 K": [-725, -526, -328, null]}, "second": {"300 K": [-611, -413, -222, null], "600 K": [-687, -489, -291, null], "900 K": [null, null, null, null]}, "third": {"300 K": [-549, -351, null, null], "600 K": [null, null, null, null], "900 K": [null, null, null, null]}}, "conductivity_over_relaxation_time_1e18_per_ohm_m_s": {"300 K": [0.03, 0.3, 3.0, 28], "600 K": [0.029, 0.29, 2.9, null], "900 K": [null, null, null, null]}, "conductivity_over_relaxation_time_by_axis_1e18_per_ohm_m_s": {"best conducting": {"300 K": [0.056, 0.56, 5.6, 55], "600 K": [0.055, 0.55, 5.5, null], "900 K": [0.053, 0.53, 5.3, null]}, "second": {"300 K": [0.03, 0.3, 3.0, null], "600 K": [0.029, 0.29, 2.9, null], "900 K": [null, null, null, null]}, "third": {"300 K": [0.0039, 0.038, 0.32, null], "600 K": [null, null, null, null], "900 K": [null, null, null, null]}}, "fermi_level_above_the_conduction_band_bottom_eV": {"300 K": [-0.12, -0.06, 0.01, 0.15], "600 K": [-0.29, -0.17, -0.04, 0.14], "900 K": [-0.48, -0.3, -0.11, 0.12]}, "conductivity_mass_in_electron_masses": {"300 K": [0.94, 0.94, 0.95, 1.0], "600 K": [0.98, 0.98, 0.99, null], "900 K": [null, null, null, null]}, "seebeck_mass_in_electron_masses": {"300 K": [2.5, 2.5, 2.5, null], "600 K": [2.2, 2.2, 2.2, null], "900 K": [2.0, 2.0, 1.9, null]}, "highest_power_factor_over_relaxation_time_1e10_W_per_m_K2_s": {"300 K": null, "600 K": null, "900 K": null}, "doping_at_that_power_factor_per_cm3": {"300 K": null, "600 K": null, "900 K": null}, "seebeck_coefficient_at_that_power_factor_microvolt_per_K": {"300 K": null, "600 K": null, "900 K": null}, "gap_of_these_bands_eV": 5.06}, "structure": {"cell": {"a": 8.132, "b": 5.862, "c": 9.183, "beta": 115.73}, "sites": [["P", "4e", 0, 0.4825, 0.25], ["P", "8f", 0.134, 0.2041, 0.0551], ["N", "4a", 0, 0, 0], ["N", "8f", 0.1315, 0.3612, 0.1914], ["N", "8f", 0.1448, 0.3554, 0.9001]], "relaxed_in": "r²SCAN", "starting_structure": "a measured one from the Crystallography Open Database"}, "ground_state": {"method": "r²SCAN", "program": "dft", "energy_above_hull_meV_per_atom": 0, "magnetic_order": "none"}, "notes_on_the_results": {"notes": ["The bands are r²SCAN's, corrected by a fit to HSE06's own levels at 46 k-points. Near the edges the fit misses a point that is left out of it by about 1 meV, on average.", "The bands have a gap of 5.06 eV, against a gap of 4.15 eV in r²SCAN with spin–orbit coupling.", "Within 0.3 eV of their bottom, the conduction bands have minima at the zone-boundary point k = (0.5, 0.5, 0) (2 valleys). Here k is in the reciprocal axes of the conventional cell. Valleys with a barrier of under 15 meV between them count as one. Where two bands cross, the interpolation can make the crossing look like a valley.", "The sums count the calculated bands' states within 1.2 eV of the band edges, with BoltzTraP2's limit on the Fermi function's argument (fd._FD_XMAX) set to 60. For the second set, our script finds the mean squared velocity at each energy in bins of 0.005 meV, on up to eight randomly shifted k-meshes.", "BoltzTraP2 interpolated the bands from 3,832 k-points that symmetry leaves distinct, and misses further points near the edges by about 1 meV. The crystal's lattice planes lie up to 8.3 Å apart, so each k-point near a band edge was put on a line of 16 across the zone, at right angles to those planes. As a check, the sums were repeated with lines of half as many, and with a Fourier series that is smoother from one line to the next, each time with other random shifts. That changes the given tables of Seebeck coefficients and conductivities by 5% or less, with a coefficient's size taken as at least 86 μV/K and at most 500. Any that it changes by over 5%, or doesn't give, is null, as is an axis's coefficient wherever its conductivity is. So is any mass or power factor that rests on one, or itself changes by over 10%, or whose best doping isn't settled. The values along an axis are null wherever it conducts under 2% as well as the best, since the fit's errors of a few meV can exceed the bands' own dispersion along it.", "The values without an axis are for grains of all orientations side by side. In so low a symmetry the axes are the conductivity's principal ones, which are found anew at each doping and temperature. It can conduct under 5% as well along the third as it does at best, so the coefficient there is of little use.", "The remaining notes are on the crystal's structure and ground state.", "The crystal's relaxation began in space group Cc with 16 atoms in the primitive cell, and ended within 0.03 Å of the higher symmetry of space group C2/c."]}, "run_times": {"this_property": ["r²SCAN+SOC single point with band energies, 27 runs (16 atoms, 50 k-points): from 13 s (bands at 12 k-points) to 8.1 min (bands at 166 k-points) on 16 vCPUs, summing to 45 min.", "Gaussian-process model of a hybrid's correction to the bands, 3 runs: 2 s each on 4 vCPUs (AMD EPYC), summing to 6 s.", "HSE06+SOC single point with band energies, 2 runs (16 atoms, 30 k-points, light settings): 2.6 min (bands at 15 k-points) and 3.2 min (bands at 19 k-points) on 16 vCPUs (AMD EPYC).", "BoltzTraP2, band interpolation and Boltzmann transport, 3 runs (16 atoms, 7 bands): from 28 s (1,920 irreducible k-points) to 87 s (3,832 irreducible k-points) on 4 vCPUs (AMD EPYC), summing to 3.0 min.", "BoltzTraP2, band interpolation and search for valleys (16 atoms, 7 bands, 516 irreducible k-points): 5 s on 4 vCPUs (AMD EPYC).", "Together these used 14 vCPU-hours."]}}